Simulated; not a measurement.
{"formula": "Mn2AlCr3S8", "space_group": "R-3m", "property": "dielectric response", "method": {"name": "r²SCAN finite displacements for the vibrations and the Born charges, by forces and Berry phases, and HSE06 perturbation theory for the electronic permittivity, at 0 K, in its magnetic order", "program": "dft", "known_error": "In our tests of this method on magnetic insulators in which HSE06 gave a value, most of them with a U, the electronic permittivity was typically 5% from the measured one (12 crystals, whose mean errors reached 10%), and the static one typically 7% (15, many measured at room temperature, whose mean errors reached 21%)."}, "notes": ["Perturbation theory here doesn't take r²SCAN with spin, so the electronic permittivity is HSE06's, on the same structure.", "The indices and the reflectance, at normal incidence, hold well below the gap and above the vibrations, and the polarisability is by Clausius and Mossotti's relation. A single permittivity is a mean over directions, and the single index and the reflectance follow from the mean electronic permittivity. The principal indices are listed lowest first, and the birefringence is their spread.", "Tensors have x along a and y in the plane of a and b, and a Born tensor is that of the atom at its site's listed position, with a row for each direction of the field. An element's sites are numbered in the structure's order.", "The listed frequencies are harmonic, at Γ and transverse, with each degenerate set given once. Stability away from Γ wasn't calculated.", "The remaining notes are on the crystal's structure and ground state.", "r²SCAN can choose the wrong magnetic order, or give one to a crystal that really has none."], "caution": "Some of these results are doubtful; see the notes after them.", "values": {"static_permittivity": 10.0, "electronic_permittivity": 6.89, "ionic_permittivity": 3.13, "refractive_index": 2.62, "principal_refractive_indices": [2.571, 2.65, 2.65], "birefringence": 0.079, "reflectance_below_the_gap": 0.201, "electronic_polarisability_Å3_per_formula_unit": 40.9, "static_permittivity_tensor": [[10.1, 0, 0], [0, 10.1, 0], [0, 0, 9.85]], "electronic_permittivity_tensor": [[7.02, 0, 0], [0, 7.02, 0], [0, 0, 6.61]], "born_charges_e": [{"site": "Mn", "mean": 2.07, "tensor": [[1.95, 0, 0], [0, 1.95, 0], [0, 0, 2.31]]}, {"site": "Al", "mean": 3.05, "tensor": [[2.38, 0, 0], [0, 2.38, 0], [0, 0, 4.38]]}, {"site": "Cr", "mean": 2.21, "tensor": [[1.73, 0, 0], [0, 3.31, -0.34], [0, -0.21, 1.58]]}, {"site": "S1", "mean": -1.79, "tensor": [[-1.7, 0, 0], [0, -1.7, 0], [0, 0, -1.98]]}, {"site": "S2", "mean": -1.7, "tensor": [[-1.75, 0.01, 0.2], [0.01, -1.73, -0.11], [0.26, -0.15, -1.63]]}], "infrared_active_frequencies_cm-1": [133, 135, 137, 205, 266, 282, 294, 307, 314, 316, 324, 361, 376, 386], "permittivity_that_each_adds": [0.28, 0.02, 0.0, 0.08, 0.07, 0.07, 0.1, 0.42, 0.62, 0.03, 0.72, 0.22, 0.49, 0.02], "other_optical_frequencies_cm-1": [134, 141, 141, 220, 235, 246, 283, 288, 302, 342, 349, 378], "highest_polar_longitudinal_frequency_cm-1": 409}, "structure": {"cell": {"a": 7.162, "c": 17.458}, "sites": [["Mn", "6c", 0, 0, 0.3757], ["Al", "3a", 0, 0, 0], ["Cr", "9d", 0.5, 0, 0.5], ["S", "6c", 0, 0, 0.2383], ["S", "18h", 0.1518, 0.8482, 0.0864]], "relaxed_in": "r²SCAN", "starting_structure": "a calculated one, made by putting other elements into a structure from the Materials Project or the Crystallography Open Database and relaxing it with the learned potential PET-OMat"}, "ground_state": {"method": "r²SCAN", "program": "dft", "energy_above_hull_meV_per_atom": 0, "magnetic_order": "antiferromagnetic"}, "notes_on_the_results": {"notes": ["Of the 3.13 that the ions add to the mean permittivity, 0.72 comes from the vibration at 324 cm⁻¹ (kinetic energy 49% S and 45% Al), 0.62 from that at 314 cm⁻¹ (59% S and 37% Cr) and 0.49 from that at 376 cm⁻¹ (54% S, 22% Al and 21% Cr). The lowest vibration that adds 0.1 or more is at 133 cm⁻¹ (34% Mn, 33% S and 25% Cr), and adds 0.28. The polar vibrations' mean frequency, weighted by what each adds and taken over inverse squares, is 263 cm⁻¹.", "The lowest optical vibration's kinetic energy is 34% Mn, 33% S and 25% Cr, and the highest one's 62% S and 30% Al.", "Where the gap without exact exchange is narrow or closed, as it is here, HSE06's electronic permittivity can be far off.", "The structure's symmetry forbids piezoelectricity.", "For comparison, the crystal was relaxed again and calculated wholly in PBEsol, with a U of 2.8 eV on Cr and 3.9 eV on Mn. Its volume there is the same. Its gap on the k-mesh is then 1.34 eV. That gives a mean electronic permittivity of 8.23 and a static one of 10.9, with the lowest vibration at 124 cm⁻¹. That relaxation, and any run in PBEsol with phonons or Berry phases, count in this record's times, but not in its values.", "The remaining notes are on the crystal's structure and ground state.", "Without a U, the gap in r²SCAN of a compound with moments on an open d shell can be several times too narrow."]}, "run_times": {"this_property": ["r²SCAN finite-difference Γ-point phonons with their ground state (28 atoms, 32 k-points, spin-polarised): 4.4 min on 16 vCPUs (AMD EPYC).", "r²SCAN single point with Berry-phase polarisation, 12 runs (28 atoms, 4×4×4 k-mesh, spin-polarised): 14 to 68 s each on 16 vCPUs (AMD EPYC), summing to 9.0 min.", "HSE06 single point (28 atoms, 16 k-points, spin-polarised): 61 s on 16 vCPUs (AMD EPYC).", "HSE06 DFPT permittivity and Born charges with their ground state (28 atoms, 16 k-points, further k-points of its own for the field's response, spin-polarised): 9.6 min on 32 vCPUs (AMD EPYC).", "PBEsol+U single point (28 atoms, 25 k-points, spin-polarised): 17 s on 4 vCPUs (AMD EPYC).", "PBEsol+U single point (28 atoms, 108 k-points, spin-polarised): 10 s on 16 vCPUs (AMD EPYC).", "PBEsol+U relaxation (28 atoms, 25 k-points, spin-polarised, 5 steps): 11 s on 16 vCPUs (AMD EPYC).", "PBEsol+U single point with band energies, 3 runs (28 atoms, 108 k-points, spin-polarised): from 17 s (bands at 22 k-points) to 22 s (bands at 27 k-points) on 16 vCPUs (AMD EPYC), summing to 57 s.", "PBEsol+U DFPT Γ-point phonons, permittivity and Born charges with their ground state (28 atoms, 32 k-points, further k-points of its own for the field's response, spin-polarised): 4.2 min on 16 vCPUs (AMD EPYC).", "Together these used 10 vCPU-hours."]}}